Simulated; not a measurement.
{"formula": "ScAl3", "space_group": "Pm-3m", "property": "the elastic constants, and the bulk, shear and Young's moduli", "method": {"name": "small strains, starting from the crystal as relaxed in r²SCAN+D4", "program": "our DFT code", "run_in": "r²SCAN+D4", "as_run": ["Our DFT code strained the relaxed crystal, in r²SCAN+D4."], "in_general": "The cell is strained slightly along each independent direction, its atoms are relaxed, and the elastic constants are read from the stresses, in the ground state's own method and magnetic order. The moduli are Hill's means for a dense polycrystal at 0 K. They say how a perfect crystal gives at first, and nothing of when it yields or breaks. Our DFT code, VASP or ABINIT gives the forces and stresses, and our own scripts fit the constants to them. Outside our DFT code they also relax the atoms, and they correct VASP's stress for its cutoff."}, "notes": ["Our DFT code strained the relaxed crystal, in r²SCAN+D4."], "values": {"bulk_modulus_in_GPa": 96, "shear_modulus_in_GPa": 82, "Young's_modulus_in_GPa": 192}, "structure": {"cell": {"a": 4.072}, "sites": [["Sc", "1a", 0, 0, 0], ["Al", "3c", 0, 0.5, 0.5]], "relaxed_in": "r²SCAN+D4", "starting_structure": "a calculated one from the Materials Project"}, "notes_on_the_results": {"notes": ["Elastic constants in GPa (atoms relaxed under strains of about 2%): C₁₁ = 202, C₁₂ = 43.5, C₄₄ = 84.3.", "A polycrystal, by Hill's mean: bulk modulus 96.5 GPa, shear modulus 82.3 GPa, Young's modulus 192 GPa, Poisson's ratio 0.17.", "A scan of these strained cells with the program dftd4 found no sharp step in D4."]}, "run_times": {"this_calculation": ["Our DFT code, r²SCAN+D4 relaxation in a fixed cell for the elastic constants, 3 runs (4 atoms, 18×18×18 k-mesh, 1 step): 4 to 11 s each on 16 vCPUs, summing to 26 s.", "dftd4, D4 dispersion coefficients under strain (4 atoms): 1 s on 4 vCPUs (AMD EPYC).", "Together these used 7.0 vCPU-minutes."]}}